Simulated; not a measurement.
{"formula": "Zr4ZnGa", "space_group": "I422", "property": "orbital make-up of the electronic states", "method": {"name": "r²SCAN, with Löwdin's projections of the states", "program": "our DFT code", "known_error": "In our tests on 61 crystals, our DFT code and VASP agreed within 0.05 eV on a centre and 1 point on a share nine times in ten, but another choice of orbitals often changes a share by 10 to 60% of itself, and typically moves a centre by 0.1 eV, or by 0.3 for an early metal's d and 0.7 for a metal's p."}, "notes": ["Our DFT code projects the states on free atoms' orbitals, made orthogonal by Löwdin's method, and our own script averages over energy, so counts and shares are approximate.", "A shell's centre is the mean energy of the middle 80% of its filled states, over all its element's atoms, and its marks are the means around their 10% and 90% points. Its count includes its share of the bonds, so a formally empty shell has one too.", "In our tests against measurement (in arXiv:1505.05245 and arXiv:2007.11150), r²SCAN put the d states of Zn and Cd 1.6 to 3.2 eV too high.", "Energies are from the Fermi level, and states are counted down to −17 eV. A shell may have gaps between its marks, so its centre is a mean and needn't be a level. Weight in a distant band can pull a mark far out, and the centre too.", "Densities of states are of both spins, and are converged to about 5%, except beside narrow peaks and in dips. Those at the Fermi level are averaged over about 0.1 eV, so beside a steep edge they take in its tail.", "The rest of the states lies in shells that aren't named, such as most elements' outer s, or in no orbital, as between the atoms. Most metals' empty p shells aren't projected on, so their neighbours' counts and shares take in part of that weight."], "values": {"filled_shells": {"Zr 4d": {"electrons_per_atom": 3.1, "centre_eV": -1.19, "lower_mark_eV": -3.5, "upper_mark_eV": -0.3}, "Zn 3d": {"electrons_per_atom": 9.9, "centre_eV": -7.27, "lower_mark_eV": -7.5, "upper_mark_eV": -7.1}, "Ga 4s": {"electrons_per_atom": 1.2, "centre_eV": -6.73, "lower_mark_eV": -8.2, "upper_mark_eV": -2.8}, "Ga 4p": {"electrons_per_atom": 2.8, "centre_eV": -2.33, "lower_mark_eV": -5.0, "upper_mark_eV": -0.6}}, "states_at_the_fermi_level_per_eV_per_atom": 0.67, "mean_states_per_eV_per_atom_in_ranges_from_the_fermi_level": {"−1.5 to 0 eV": 1.23, "−0.3 to 0 eV": 0.93, "0 to 0.3 eV": 0.8, "0 to 1.5 eV": 0.71}, "shares_at_the_fermi_level_percent": {"Zr 4d": 77, "Ga 4p": 7, "Ga 4s": 1, "the rest": 15}, "states_at_the_fermi_level_per_eV_per_atom_of_its_element": {"Zr 4d": 0.78, "Zn 3d": 0.016, "Ga 4s": 0.026, "Ga 4p": 0.26}}, "structure": {"cell": {"a": 6.923, "c": 5.042}, "sites": [["Zr", "8j", 0.1525, 0.6525, 0.25], ["Zn", "2a", 0, 0, 0], ["Ga", "2b", 0, 0, 0.5]], "relaxed_in": "r²SCAN", "starting_structure": "a calculated one from the Alexandria database"}, "ground_state": {"method": "r²SCAN", "program": "our DFT code", "energy_above_hull_meV_per_atom": 17, "magnetic_order": "none"}, "notes_on_the_results": {"notes": ["Within 1.5 eV of the Fermi level the density of states, per eV and atom and averaged over about 0.1 eV, is highest (1.57) at −0.35 eV. It stays above half of that from −1.43 to −0.12 eV. Within 1.5 eV of the Fermi level it is lowest (0.50) at +0.70 eV."]}, "run_times": {"this_property": ["Our DFT code, r²SCAN single point with density of states (6 atoms, 9×9×9 k-mesh, 16×16×16 k-mesh for the density of states): 24 s on 16 vCPUs (AMD EPYC)."]}}